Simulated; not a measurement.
{"formula": "TlBi2GaO6", "space_group": "R3", "property": "relaxed structure and formation energy", "method": {"name": "r²SCAN", "program": "dft", "known_error": "On oxides and halides in our tests, it missed measured formation enthalpies by 0.07 eV per atom and volumes by 1% on average. Its competing phases and elements may have used any of our builds. Put on one zero, their energies agreed within 0.13 meV per atom in nine of ten, but about one magnetic run in fifty ended in another state."}, "notes": ["A learned potential took the relaxation's first steps, and DFT finished it. No distortion of lower symmetry was looked for, except any that an order of spins or orbitals brings, so the crystal may be unstable against one.", "The values with spin–orbit coupling rest on a further run, with no atom moved. All the others leave it out. In our tests on four compounds of Pb, formation energies lay 0.12 eV per atom below measured enthalpies on average without the coupling, and 0.03 below with it.", "The hull is built from a list of measured and predicted phases of these elements, in the same method. Most of those were relaxed by a learned potential and then loosely by DFT, which in a few left the potential's cell as it was.", "Without spin–orbit coupling, which lowers free atoms of Tl, Pb, Bi and Po, the cohesive energy is too high.", "A label such as Bi1 counts that element's sites, in the structure's order.", "Our list of phases has no other structure of this formula, so none was compared.", "The gap in r²SCAN is typically 20 to 30% too narrow, by our tests."], "structure": {"cell": {"a": 5.792, "c": 14.342}, "sites": [["Tl", "3a", 0, 0, 0], ["Bi", "3a", 0, 0, 0.2241], ["Bi", "3a", 0, 0, 0.7279], ["Ga", "3a", 0, 0, 0.5099], ["O", "9b", 0.0069, 0.4229, 0.7848], ["O", "9b", 0.0451, 0.7661, 0.6116]], "relaxed_in": "r²SCAN", "before_relaxation": {"source": "a calculated one from the Alexandria database", "space_group": "R3", "cell": {"a": 5.839, "c": 14.666}, "sites": [["Tl", "3a", 0, 0, 0], ["Bi", "3a", 0, 0, 0.2225], ["Bi", "3a", 0, 0, 0.7267], ["Ga", "3a", 0, 0, 0.509], ["O", "9b", 0.0059, 0.4129, 0.7839], ["O", "9b", 0.0374, 0.7579, 0.6101]]}}, "values": {"formation_energy_eV_per_atom": -1.298, "energy_above_hull_meV_per_atom": 70, "cohesive_energy_eV_per_atom": 3.95, "band_gap_eV": 2.41, "gap_is_direct": false, "least_direct_gap_eV": 2.74, "density_g_per_cm3": 9.42, "volume_Å3_per_atom": 13.89, "magnetic_order": "none", "formation_energy_with_spin_orbit_eV_per_atom": -1.196, "band_gap_with_spin_orbit_eV": 2.39, "least_direct_gap_with_spin_orbit_eV": 2.69, "dimensions_of_bonding": 3, "is_polar": true, "nearest_neighbours_Å": {"Ga–O": 1.96, "Tl–O": 2.17, "Bi–O": 2.24}, "neighbours": {"Tl": "6 O (3 at 2.17 and 3 at 2.40 Å)", "Bi1": "6 O (3 at 2.28 and 3 at 2.49 Å)", "Bi2": "6 O (3 at 2.24 and 3 at 2.56 Å)", "Ga": "6 O (3 at 1.96 and 3 at 2.09 Å) [GaO₆ octahedron, angles 77 to 103°]", "O1": "1 Ga at 1.96 Å, 2 Bi at 2.28 and 2.56 Å and 1 Tl at 2.40 Å", "O2": "1 Ga at 2.09 Å, 1 Tl at 2.17 Å and 2 Bi at 2.24 and 2.49 Å"}, "shortest_distances_of_other_pairs_Å": {"Bi–Ga": 3.13, "Tl–Bi": 3.21}, "lowest_mixture_of_other_formulas": [{"formula": "Bi2O3", "space_group": "P2_1/c", "share_of_atoms": 0.375, "formation_energy_eV_per_atom": -1.284, "structure_is_from": "the Materials Project"}, {"formula": "Bi2Ga4O9", "space_group": "Pbam", "share_of_atoms": 0.375, "formation_energy_eV_per_atom": -1.841, "structure_is_from": "the Materials Project"}, {"formula": "Tl2O3", "space_group": "Ia-3", "share_of_atoms": 0.25, "formation_energy_eV_per_atom": -0.783, "structure_is_from": "the Materials Project"}], "energy_above_that_mixture_meV_per_atom": 70}, "notes_on_the_results": {"notes": ["Through its 6 O, Tl shares a face with 1 Bi, edges with 3 Bi, and corners with 3 Bi and 6 Ga. Through its 6 O, Bi1 shares a face with 1 Tl, edges with 3 Ga, and corners with 3 Tl and 6 Bi (Bi–O–Bi 115 to 122°). Through its 6 O, Bi2 shares a face with 1 Ga, edges with 3 Tl, and corners with 6 Bi (Bi–O–Bi 115 to 122°) and 3 Ga. Through its 6 O, Ga shares a face with 1 Bi, edges with 3 Bi, and corners with 6 Tl and 3 Bi.", "The formation energy is relative to hcp Tl, rhombohedral Bi, α-Ga and O₂ molecules.", "No moments survive from a start with parallel spins.", "The band gap is indirect, from a point near k = (0.31, −0.2, 1.37) to Γ. The least direct gap lies at a point near k = (0.24, −0.1, 0.05). Here k is in the reciprocal axes of the conventional cell."]}, "run_times": {"relaxation_and_ground_state": ["The learned potential PET-MAD, first guess at the structure, which DFT may not use (10 atoms): 9 s on 4 vCPUs (Intel Xeon).", "r²SCAN single point, 3 runs (10 atoms): from 8 s (50 k-points) to 14 s (7×7×7 k-mesh) on 4 vCPUs (Intel Xeon), summing to 33 s.", "r²SCAN relaxation (10 atoms, 4×4×4 k-mesh, 8 steps): 21 s on 4 vCPUs (Intel Xeon).", "r²SCAN single point with band energies, 3 runs (10 atoms, 4×4×4 k-mesh): from 11 s (bands at 15 k-points) to 31 s (bands at 81 k-points) on 4 vCPUs (Intel Xeon), summing to 55 s.", "r²SCAN+SOC single point with band energies (10 atoms, 50 k-points, bands at 12 k-points): 23 s on 4 vCPUs (Intel Xeon).", "Together these used 9.4 vCPU-minutes."]}}